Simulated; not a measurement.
{"formula": "Ni4PtCu", "space_group": "Cmmm", "property": "orbital make-up of the electronic states", "method": {"name": "r²SCAN, with Löwdin's projections of the states", "program": "our DFT code", "known_error": "In our tests on 61 crystals, our DFT code and VASP agreed within 0.05 eV on a centre and 1 point on a share nine times in ten, but another choice of orbitals often changes a share by 10 to 60% of itself, and typically moves a centre by 0.1 eV, or by 0.3 for an early metal's d and 0.7 for a metal's p."}, "notes": ["Our DFT code projects the states on free atoms' orbitals, made orthogonal by Löwdin's method, and our own script averages over energy, so counts and shares are approximate.", "A shell's centre is the mean energy of the middle 80% of its filled states, over all its element's atoms, and its marks are the means around their 10% and 90% points. Its count includes its share of the bonds, so a formally empty shell has one too.", "Energies are from the Fermi level, and states are counted down to −12 eV. A shell may have gaps between its marks, so its centre is a mean and needn't be a level. Weight in a distant band can pull a mark far out, and the centre too.", "Densities of states are of both spins, and are converged to about 5%, except beside narrow peaks and in dips. Those at the Fermi level are averaged over about 0.1 eV, so beside a steep edge they take in its tail.", "The rest of the states lies in shells that aren't named, such as most elements' outer s, or in no orbital, as between the atoms. Most metals' empty p shells aren't projected on, so their neighbours' counts and shares take in part of that weight.", "These states are calculated without spin–orbit coupling, which would split Pt 5d.", "The remaining notes are on the crystal's structure and ground state.", "r²SCAN can give a metal moments that are too large, or that the real one lacks, and can choose the wrong order."], "values": {"filled_shells": {"Ni 3d": {"electrons_per_atom": 8.8, "centre_eV": -2.15, "lower_mark_eV": -4.2, "upper_mark_eV": -0.6}, "Pt 5d": {"electrons_per_atom": 9.1, "centre_eV": -3.74, "lower_mark_eV": -5.7, "upper_mark_eV": -1.0}, "Cu 3d": {"electrons_per_atom": 9.7, "centre_eV": -2.89, "lower_mark_eV": -4.8, "upper_mark_eV": -1.3}}, "states_at_the_fermi_level_per_eV_per_atom": 1.27, "mean_states_per_eV_per_atom_in_ranges_from_the_fermi_level": {"−1.5 to 0 eV": 1.8, "−0.3 to 0 eV": 1.15, "0 to 0.3 eV": 1.11, "0 to 1.5 eV": 0.57}, "shares_at_the_fermi_level_percent": {"Ni 3d": 77, "Pt 5d": 9, "Cu 3d": 6, "the rest": 8}, "states_at_the_fermi_level_per_eV_per_atom_of_its_element": {"Ni 3d": 1.48, "Pt 5d": 0.66, "Cu 3d": 0.42}}, "structure": {"cell": {"a": 3.602, "b": 10.775, "c": 3.58}, "sites": [["Ni", "4i", 0, 0.3274, 0], ["Ni", "4j", 0, 0.1734, 0.5], ["Pt", "2a", 0, 0, 0], ["Cu", "2c", 0.5, 0, 0.5]], "relaxed_in": "r²SCAN", "starting_structure": "a calculated one from the Alexandria database"}, "ground_state": {"method": "r²SCAN", "program": "our DFT code", "energy_above_hull_meV_per_atom": 46, "magnetic_order": "ferromagnetic"}, "notes_on_the_results": {"notes": ["Within 1.5 eV of the Fermi level the density of states, per eV and atom and averaged over about 0.1 eV, is highest (2.81) at −1.15 eV. Within 1.5 eV of the Fermi level it is lowest (0.27) at the upper end of that range."]}, "run_times": {"this_property": ["Our DFT code, r²SCAN single point with density of states (6 atoms, 10×10×10 k-mesh, 6,498-point k-mesh for the density of states, spin-polarised): 66 s on 16 vCPUs (AMD EPYC)."]}}